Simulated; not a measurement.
{"formula": "In3SnSe6", "space_group": "P2_1/m", "property": "Mössbauer parameters", "of": {"nucleus": "119Sn"}, "method": {"name": "r²SCAN+rVV10", "program": "dft", "known_error": "In our tests its isomer shifts missed 27 measured ones by 0.12 mm/s on average, and its splittings were typically a quarter off, and too large for tin(II)."}, "notes": ["The parameters are for atoms at rest. Velocities are for the γ ray of 23.87 keV. The splitting has the sign of eQVzz, for the excited level's tabulated quadrupole moment Q of −132 mb (Stone, IAEA, INDC(NDS)-0833, 2021).", "The isomer shift is against CaSnO₃ or SnO₂, from the density at the nucleus by a straight line that is fitted to the measured shifts of 27 sites. How well it ranks similar crystals hasn't been tested.", "Spin–orbit coupling is left out, which can move the gradients at and beside In and Sn. In our tests it moved some heavy elements' by next to nothing, and Bi's in Bi₂Se₃ by over half."], "structure": {"cell": {"a": 11.693, "b": 3.89, "c": 12.89, "beta": 119.35}, "sites": [["In", "2e", 0.0743, 0.25, 0.3855], ["In", "2e", 0.2688, 0.25, 0.0425], ["In", "2e", 0.6372, 0.25, 0.689], ["Sn", "2e", 0.2692, 0.25, 0.7594], ["Se", "2e", 0.0426, 0.25, 0.7727], ["Se", "2e", 0.3239, 0.25, 0.4368], ["Se", "2e", 0.489, 0.25, 0.2543], ["Se", "2e", 0.64, 0.25, 0.0606], ["Se", "2e", 0.85, 0.25, 0.906], ["Se", "2e", 0.855, 0.25, 0.4212]], "relaxed_in": "r²SCAN+rVV10", "starting_structure": "a calculated one from the Alexandria database"}, "values": {"sites": {"Sn": {"isomer_shift_mm_per_s": 2.67, "quadrupole_splitting_mm_per_s": -0.16, "Vzz_1e21_V_per_m2": 1.93, "asymmetry": 0.29, "Vzz_axis": "at 62° to its shortest bond (to Se)"}}}, "ground_state": {"method": "r²SCAN+rVV10", "program": "dft", "energy_above_hull_meV_per_atom": 68, "magnetic_order": "none"}, "notes_on_the_results": {"notes": ["By Löwdin's projections, Sn's valence shell holds 1.61 s and 1.87 p electrons, of which the p orbital along the axis of Vzz holds 0.60 electrons, and the two across it 0.63 each on average. These counts move charge from anions to cations, so they compare only between sites with like neighbours, and to about 0.03 electron. In our tests an imbalance of under 0.2 electron followed the gradient poorly. In a few test crystals an s electron was worth about +3.6 mm/s of shift, and a p electron −0.4."]}, "run_times": {"this_property": ["r²SCAN+rVV10 single point with electric field gradients, 2 runs (20 atoms): 26 s (192 k-points) and 2.7 min (360 k-points) on 16 vCPUs.", "r²SCAN+rVV10 single point (20 atoms, 192 k-points): 33 s on 16 vCPUs (AMD EPYC).", "Together these used 58 vCPU-minutes."]}}